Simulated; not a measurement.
{"what": "the O 1s, Zr 3d and Hf 4f XPS lines at a defect", "defect": "a vacancy of O", "passivant": "2 H", "place": "0.7 Å into the orthorhombic Hf₀.₅Zr₀.₅O₂ from interface 1, orthorhombic Hf₀.₅Zr₀.₅O₂(100) under amorphous SiO₂", "stack": "orthorhombic Hf₀.₅Zr₀.₅O₂(100) on amorphous SiO₂", "series": ["XPS lines: the passivants of one O vacancy (at O137, a vacancy of O) in a stack of orthorhombic Hf₀.₅Zr₀.₅O₂(100) on amorphous SiO₂, by the passivant"], "model": "The clean cell has 261 atoms and is 11.3 × 11.3 Å in the plane. It repeats 13 Å of orthorhombic Hf₀.₅Zr₀.₅O₂ and 13 Å of amorphous SiO₂, with no vacuum. The periodic stack has 13 Å of orthorhombic Hf₀.₅Zr₀.₅O₂(100), at its own lattice, and 13 Å of amorphous SiO₂, with two abrupt interfaces and no hydrogen. The crystal's longest axis is normal to the interfaces, so it is polarised along them, and not across them. The glass was melted and quenched between the crystal's faces, with springs to keep the crystal whole, on the learned potential NEP89, and then annealed on the learned potential PET-MAD, while a restraint kept the layers from polarising along the normal. This one was chosen from 8 that r²SCAN relaxed, by their energies, gaps, built-in fields and odd coordinations. It was made with Hf, of which Zr then replaced half, in an ordered pattern. r²SCAN aged it by keeping whichever of 252 local disturbances lowered it, and relaxed its atoms and its period. It is one model of many possible local structures.", "method": "XPS binding energies by ΔSCF in VASP 6.6.1, with plane waves to 420 eV and PAW potentials, in the screened hybrid HSE06, the meta-GGA r²SCAN and the GGA PBEsol, each self-consistent. A binding energy is the total energy with one core electron taken from one atom, less the ground state's, with the atoms held. The valence electrons relax about the hole. The hole is spherical and has no spin, and the other core electrons are frozen, so there are no multiplets, spin–orbit splittings, satellites or widths. The structures were relaxed beforehand in our DFT code's HSE06. The runs have the one k-point (¼, ¼, ¼). The electron leaves the cell, and the hole's periodic images are removed by this study's own solution of Komsa and Pasquarello's model, with the layers' calculated optical permittivities. That leaves a lone hole at its nearest interface, with the thick layer on each side going on for ever, and with any layer of under 8.5 Å between them as it is. No layer has free carriers. The defect has the lowest form that a search found near its site, from starts that were built by rule or proposed by learned potentials. It's named as it was built, and its bonds show what it became. Only a few of the added and near atoms have a hole. Most near ones were picked for a bond to an added atom or for the largest change of their potential in our DFT code, so they aren't typical. Each charge has the spin that a search for lower electronic states found in our DFT code, and keeps it with the hole. Of the charges that stayed at the defect, those given are up to three that HSE06 has lowest as the Fermi level crosses the gap of orthorhombic Hf₀.₅Zr₀.₅O₂, with the one at its top, and the neutral one of a bare O vacancy. None under −4 was tried, and those over +4 only for some impurities and added protons. The defect's own images are removed by that model too, with static permittivities, and its cell is lined up with the clean stack at the far atoms. The PAW files are H, Hf_sv_GW, O, Si_GW and Zr_sv. VASP's warning from BRMIX comes once, as a charged cell's run starts from neutral atoms' densities, and is harmless there. Where mixing didn't settle, a run went on by direct minimisation, and any error from FEXCP is that first try's.", "known_errors": "Against measurements, this study's HSE06 values (r²SCAN's at metals) were off on average by 0.32 eV (28.4%) in 55 shifts of atoms at interfaces or defects (with the right sign in 50 of the 51 of 0.3 eV or more), 0.33 eV (12.1%) in 16 shifts between layers (with the right sign in 16 of the 16 of 0.3 eV or more) and 0.42 eV (42% of a typical shift of 1 eV) in 38 lines counted from another element's or from a metal's Fermi level. Our marks are 25% with nine right signs in ten for each of the first two groups, and 0.5 eV for the third. By those, the first misses. Without GeO₂'s values, whose miss led us to change Ge's PAW file, the first group was 0.29 eV (26.6%) off, and the first misses. 49 more measured values have no calculated one. A measured peak's assignment to a bonding is itself often inferred, and some were measured on another shell, as Ga's and Ge's 3d. Of the shifts in the first two groups, O's 12 were 0.50 eV (32.1%) off. As a test of the frozen core, HSE06's shifts between gas molecules were set against all-electron ΔSCF in PySCF: O 1s was, on average over 15 shifts, 0.02 eV (1%) off; Zr 3d was, in one shift, 0.09 eV (4%) too large; Hf 4f was, on average over 3 shifts, 0.29 eV (21%) too large. In r²SCAN, a cell of twice the area moved six shifts in three clean stacks by up to 0.04 eV (4% of a shift of 1 eV), and a 4 × 4 mesh of k-points by up to 0.01. A shift between two layers includes this model's interface dipole. Its error can only be judged from the band offsets, which have the functional's own error too. Over this study's defects the size checks average 0.02, 0.03 and 0.07 eV at charges 0, ±1 and ±2 (about 9, 3 and 6% of the initial-state changes), though far-reaching forms have none. At ±3 and ±4, where few have one, the correction for the defect's images averages 0.4 eV (25%). No higher charge has one, so those are the least sure. ", "notes": ["With the defect in charge +4, the passivant has left the vacancy's neighbours, and bonds only to O225 and O135.", "A hole and its periodic images can pull an empty level under the filled ones, and the lowest state then has electrons in that level, which sudden photoemission need not put there. Where that happened or was likely, or the run didn't settle, the value is instead that of the state which direct minimisation reaches from the ground state's orbitals, with no empty bands, of which VASP warns. That is so in r²SCAN and PBEsol for Zr45 in charge +4."], "conventions": "A shift is positive where the binding energy is higher, and counts from a layer's mean line in the clean stack: O 1s, Zr 3d and Hf 4f from that of the orthorhombic Hf₀.₅Zr₀.₅O₂. A mean line is that of the layer's regular inner atoms, with their mean initial state and the mean screening of up to three of them. A shift's initial-state part is that of the core's Kohn–Sham level in the ground state, and its final-state part is the rest, which comes from how the hole is screened. Each binding energy is calculated as a difference from the same line in a gas, and put on an absolute scale by the measured O 1s at 539.9 eV in H₂O (as given in Huang, J. Chem. Theory Comput., 20, 7990, 2024). A shift uses no measured value. The valence edge of orthorhombic Hf₀.₅Zr₀.₅O₂ is its bulk's, at the layer's middle in the clean stack, in each functional's own bands, and a crystal's includes spin–orbit coupling. Its distance from this cell's last filled level is our DFT code's, with r²SCAN's for PBEsol. A measurement from the Fermi level is higher by that level's height over the edge. An IAO charge is an atom's charge in our DFT code's intrinsic atomic orbitals, in HSE06, without the hole. Atoms keep their numbers in the clean stack. A depth counts from the plane that divides two layers, which an interface's own atoms can lie on either side of. Interface 1 is orthorhombic Hf₀.₅Zr₀.₅O₂(100) under amorphous SiO₂. Interface 2 is orthorhombic Hf₀.₅Zr₀.₅O₂(100) over amorphous SiO₂. Added atoms follow the last. A change is an atom's binding energy with the defect, less its own in the clean stack. Places in Å count from the defect's centre, with z across the layers.", "mean_lines_of_the_clean_stack": [{"line": "Hf 4f", "layer": "orthorhombic Hf₀.₅Zr₀.₅O₂", "inner_atoms": 15, "of_which_a_hole_counts_in_the_mean": 3, "shift_eV": "the zero", "Hf 4f binding energy from the valence edge of orthorhombic Hf₀.₅Zr₀.₅O₂, less that of gaseous HfF₄ from the vacuum, eV": {"HSE06": -11.66, "r²SCAN": -10.88, "PBEsol": -10.62}, "standard_deviation_of_their_initial_state_shifts_in_PBEsol_eV": 0.1, "slope_of_the_layer's_initial_state_shifts_along_z_in_PBEsol_eV_per_nm": 0.14, "part of the line that is screening by the other layers, in the continuum model, eV": 0.06}, {"line": "Zr 3d", "layer": "orthorhombic Hf₀.₅Zr₀.₅O₂", "inner_atoms": 15, "of_which_a_hole_counts_in_the_mean": 3, "shift_eV": "the zero", "Zr 3d binding energy from the valence edge of orthorhombic Hf₀.₅Zr₀.₅O₂, less that of gaseous ZrF₄ from the vacuum, eV": {"HSE06": -11.93, "r²SCAN": -11.14, "PBEsol": -10.85}, "standard_deviation_of_their_initial_state_shifts_in_PBEsol_eV": 0.07, "slope_of_the_layer's_initial_state_shifts_along_z_in_PBEsol_eV_per_nm": 0.14, "part of the line that is screening by the other layers, in the continuum model, eV": 0.05}, {"line": "O 1s", "layer": "orthorhombic Hf₀.₅Zr₀.₅O₂", "inner_atoms": 46, "of_which_a_hole_counts_in_the_mean": 3, "shift_eV": "the zero", "O 1s binding energy from the valence edge of orthorhombic Hf₀.₅Zr₀.₅O₂, eV": {"HSE06": 527.29, "r²SCAN": 527.99, "PBEsol": 528.4}, "standard_deviation_of_their_initial_state_shifts_in_PBEsol_eV": 0.2, "slope_of_the_layer's_initial_state_shifts_along_z_in_PBEsol_eV_per_nm": 0.14, "part of the line that is screening by the other layers, in the continuum model, eV": 0.05}, {"line": "O 1s", "layer": "amorphous SiO₂", "inner_atoms": 40, "of_which_a_hole_counts_in_the_mean": 3, "shift_eV": {"HSE06": 1.84, "r²SCAN": 1.93, "PBEsol": 1.84}, "O 1s binding energy from the valence edge of orthorhombic Hf₀.₅Zr₀.₅O₂, eV": {"HSE06": 529.13, "r²SCAN": 529.92, "PBEsol": 530.24}, "standard_deviation_of_their_initial_state_shifts_in_PBEsol_eV": 0.16, "slope_of_the_layer's_initial_state_shifts_along_z_in_PBEsol_eV_per_nm": -0.28, "part of the line that is screening by the other layers, in the continuum model, eV": -0.11}], "the_same_atoms_in_the_clean_stack": [{"atom": "O225", "place": "at interface 1", "bonds_angstrom": {"Si177": 1.631, "Hf46": 2.125, "Zr45": 2.292}, "bond_angles_degrees": [92, 101, 131], "iao_charge": -0.86, "O 1s shift, eV": {"HSE06": 0.46, "r²SCAN": 0.49, "PBEsol": 0.46}, "parts_of_PBEsol's_shift_eV": {"initial_state": -0.21, "final_state": 0.67}}, {"atom": "Zr45", "place": "1.5 Å into the orthorhombic Hf₀.₅Zr₀.₅O₂ from interface 1", "bonds_angstrom": {"O137": 1.933, "O100": 2.097, "O117": 2.146, "O127": 2.158, "O134": 2.162, "O101": 2.255, "O225": 2.292}, "iao_charge": 1.57, "Zr 3d shift, eV": {"HSE06": -0.36, "r²SCAN": -0.33, "PBEsol": -0.31}, "parts_of_PBEsol's_shift_eV": {"initial_state": -0.43, "final_state": 0.12}}, {"atom": "Hf49", "place": "0.7 Å into the orthorhombic Hf₀.₅Zr₀.₅O₂ from interface 1", "bonds_angstrom": {"O137": 1.983, "O229": 2.004, "O126": 2.096, "O132": 2.162, "O115": 2.263, "O205": 2.331}, "iao_charge": 1.63, "Hf 4f shift, eV": {"HSE06": 0.27, "r²SCAN": 0.26, "PBEsol": 0.25}, "parts_of_PBEsol's_shift_eV": {"initial_state": 0.08, "final_state": 0.17}}], "with_the_defect": [{"charge": "+4", "net_spin_moment_mu_B": 0, "Fermi levels at which our DFT code's HSE06 has it lowest of the charges that stayed at the defect, in eV over the valence edge of orthorhombic Hf₀.₅Zr₀.₅O₂ where that layer comes nearest, in a gap of 5.57 eV": [0.0, 2.64], "place": "0.7 Å into the amorphous SiO₂ from interface 1", "new_bonds_angstrom": {"Zr45–O229": 2.48, "Hf49–O106": 2.21, "Hf49–O250": 2.47, "Hf50–O92": 2.76, "O135–H263": 0.96, "O225–H262": 0.98}, "broken_bonds_angstrom": {"Zr45–O225": 2.96}, "atoms_with_a_hole": [{"atom": "O225", "which": "bonded to the added H", "place": "0.5 Å into the amorphous SiO₂ from interface 1", "bonds_angstrom": {"H262": 0.981, "Si177": 1.668, "Hf46": 2.35}, "bond_angles_degrees": [114, 115, 123], "iao_charge": -0.79, "O 1s shift, eV": {"HSE06": 3.72, "r²SCAN": 3.7, "PBEsol": 3.44}, "parts_of_PBEsol's_shift_eV": {"initial_state": 2.14, "final_state": 1.3}, "change_eV": {"HSE06": 3.26, "r²SCAN": 3.21, "PBEsol": 2.97}, "parts_of_PBEsol's_change_eV": {"initial_state": 2.35, "final_state": 0.62}}, {"atom": "Zr45", "which": "2.2 Å from the defect's centre", "place": "1.5 Å into the orthorhombic Hf₀.₅Zr₀.₅O₂ from interface 1", "bonds_angstrom": {"O100": 1.972, "O127": 2.014, "O117": 2.032, "O134": 2.147, "O101": 2.211, "O229": 2.485}, "iao_charge": 1.66, "Zr 3d shift, eV": {"HSE06": 1.58, "r²SCAN": 1.5, "PBEsol": 1.39}, "parts_of_PBEsol's_shift_eV": {"initial_state": 1.38, "final_state": 0.01}, "change_eV": {"HSE06": 1.94, "r²SCAN": 1.83, "PBEsol": 1.7}, "parts_of_PBEsol's_change_eV": {"initial_state": 1.81, "final_state": -0.11}}, {"atom": "Hf49", "which": "3.7 Å from the defect's centre", "place": "1.0 Å into the orthorhombic Hf₀.₅Zr₀.₅O₂ from interface 1", "bonds_angstrom": {"O126": 2.031, "O132": 2.055, "O115": 2.069, "O229": 2.139, "O106": 2.206, "O250": 2.472, "O205": 2.568}, "iao_charge": 1.65, "Hf 4f shift, eV": {"HSE06": 1.74, "r²SCAN": 1.64, "PBEsol": 1.53}, "parts_of_PBEsol's_shift_eV": {"initial_state": 1.43, "final_state": 0.1}, "change_eV": {"HSE06": 1.47, "r²SCAN": 1.38, "PBEsol": 1.27}, "parts_of_PBEsol's_change_eV": {"initial_state": 1.36, "final_state": -0.09}}], "near_atoms_angstrom": {"O244": [-0.58, -0.06, 0.99], "Si176": [1.0, 0.31, 1.09], "O229": [1.38, 0.67, -0.5], "Si177": [-1.84, 0.84, 0.47], "Zr45": [-0.39, 0.21, -2.19], "O225": [-1.09, 2.21, -0.13], "O135": [0.21, -2.66, 0.26], "H263": [-0.58, -2.53, 0.79], "H262": [-0.64, 2.75, 0.56], "Si159": [1.78, -2.36, 0.68], "O127": [-0.4, -1.78, -2.48], "O196": [2.22, -2.52, -0.9], "Hf49": [3.08, 1.28, -1.64], "Si186": [0.01, 2.04, 3.3], "O100": [0.73, 0.31, -3.82], "O235": [-0.33, 3.26, 2.23], "O190": [-3.04, -2.56, -0.64], "O115": [3.24, -0.26, -3.01], "O233": [-0.25, 4.38, -1.02], "O214": [-1.01, -4.44, -1.1], "Si162": [-0.92, 4.72, 2.57]}, "PBEsol's initial-state changes of the near atoms' lines, with no hole, eV": {"O244 1s": 1.72, "Si176 2p": 1.92, "O229 1s": 2.38, "Si177 2p": 1.42, "Zr45 3d": 1.81, "O225 1s": 2.35, "O135 1s": 3.3, "Si159 2p": 1.87, "O127 1s": 1.15, "O196 1s": 1.44, "Hf49 4f": 1.36, "Si186 2p": 1.42, "O100 1s": 1.1, "O235 1s": 1.28, "O190 1s": 0.93, "O115 1s": 1.04, "O233 1s": 0.9, "O214 1s": 0.82, "Si162 2p": 0.74}}, {"charge": "+2", "net_spin_moment_mu_B": 0, "Fermi levels at which our DFT code's HSE06 has it lowest of the charges that stayed at the defect, in eV over the valence edge of orthorhombic Hf₀.₅Zr₀.₅O₂ where that layer comes nearest, in a gap of 5.57 eV": [2.65, 4.31], "place": "at interface 1", "new_bonds_angstrom": {"Zr45–H262": 2.0, "Hf49–O106": 2.59, "Hf49–O250": 2.4, "Hf49–H262": 2.03, "O135–H263": 0.96, "Si159–O205": 1.85}, "broken_bonds_angstrom": {"Hf49–O205": 3.36}, "atoms_with_a_hole": [{"atom": "O225", "which": "3.1 Å from the defect's centre", "place": "0.1 Å into the orthorhombic Hf₀.₅Zr₀.₅O₂ from interface 1", "bonds_angstrom": {"Si177": 1.643, "Hf46": 2.162, "Zr45": 2.204}, "bond_angles_degrees": [95, 99, 131], "iao_charge": -0.84, "O 1s shift, eV": {"HSE06": 1.2, "r²SCAN": 1.19, "PBEsol": 1.11}, "parts_of_PBEsol's_shift_eV": {"initial_state": 0.5, "final_state": 0.61}, "change_eV": {"HSE06": 0.73, "r²SCAN": 0.7, "PBEsol": 0.65}, "parts_of_PBEsol's_change_eV": {"initial_state": 0.72, "final_state": -0.07}}, {"atom": "Zr45", "which": "bonded to the added H", "place": "1.6 Å into the orthorhombic Hf₀.₅Zr₀.₅O₂ from interface 1", "bonds_angstrom": {"H262": 2.0, "O100": 2.059, "O117": 2.077, "O127": 2.124, "O101": 2.148, "O134": 2.194, "O225": 2.204}, "iao_charge": 1.55, "Zr 3d shift, eV": {"HSE06": 0.44, "r²SCAN": 0.43, "PBEsol": 0.38}, "parts_of_PBEsol's_shift_eV": {"initial_state": 0.4, "final_state": -0.02}, "change_eV": {"HSE06": 0.8, "r²SCAN": 0.76, "PBEsol": 0.69}, "parts_of_PBEsol's_change_eV": {"initial_state": 0.83, "final_state": -0.14}}, {"atom": "Hf49", "which": "bonded to the added H", "place": "0.8 Å into the orthorhombic Hf₀.₅Zr₀.₅O₂ from interface 1", "bonds_angstrom": {"O229": 1.988, "O126": 2.004, "H262": 2.029, "O115": 2.114, "O132": 2.126, "O250": 2.397, "O106": 2.59}, "iao_charge": 1.55, "Hf 4f shift, eV": {"HSE06": 0.65, "r²SCAN": 0.61, "PBEsol": 0.56}, "parts_of_PBEsol's_shift_eV": {"initial_state": 0.48, "final_state": 0.08}, "change_eV": {"HSE06": 0.38, "r²SCAN": 0.35, "PBEsol": 0.31}, "parts_of_PBEsol's_change_eV": {"initial_state": 0.4, "final_state": -0.09}}], "near_atoms_angstrom": {"H262": [0.49, 0.75, -0.76], "O135": [-0.23, -1.63, 0.86], "H263": [-0.93, -1.28, 1.42], "O244": [-1.02, 0.92, 1.79], "Zr45": [-1.33, 1.04, -1.56], "Si159": [1.51, -1.38, 1.3], "O127": [-1.23, -1.05, -1.92], "O196": [1.6, -1.94, -0.31], "Si176": [0.53, 1.21, 2.23], "O229": [1.32, 2.02, 1.08], "O138": [1.22, -0.23, 2.39], "Hf50": [-0.12, -2.48, -1.19], "O134": [-2.82, 0.47, -0.06], "Si177": [-2.33, 1.55, 1.08], "Hf49": [2.02, 2.08, -0.77], "O225": [-1.69, 2.59, -0.03], "O115": [2.63, 0.51, -2.05], "O100": [-0.12, 1.1, -3.22], "O126": [0.78, 3.2, -1.89], "O214": [-1.75, -3.63, -0.36], "O255": [-3.12, -0.41, 3.47]}, "PBEsol's initial-state changes of the near atoms' lines, with no hole, eV": {"O135 1s": 2.02, "O244 1s": 0.79, "Zr45 3d": 0.83, "Si159 2p": 1.39, "O127 1s": 0.56, "O196 1s": 0.55, "Si176 2p": 0.51, "O229 1s": 0.61, "O138 1s": 0.26, "Hf50 4f": 0.6, "O134 1s": 0.59, "Si177 2p": 0.61, "Hf49 4f": 0.4, "O225 1s": 0.72, "O115 1s": 0.39, "O100 1s": 0.55, "O126 1s": 0.52, "O214 1s": 0.58, "O255 1s": 0.49}}, {"charge": "0", "net_spin_moment_mu_B": 0, "Fermi levels at which our DFT code's HSE06 has it lowest of the charges that stayed at the defect, in eV over the valence edge of orthorhombic Hf₀.₅Zr₀.₅O₂ where that layer comes nearest, in a gap of 5.57 eV": [4.32, 5.57], "place": "0.9 Å into the orthorhombic Hf₀.₅Zr₀.₅O₂ from interface 1", "new_bonds_angstrom": {"Zr45–H262": 1.89, "Zr45–H263": 1.91, "Hf49–O106": 2.54, "Hf49–O250": 2.48, "Hf49–H262": 1.9, "Hf50–H263": 1.95}, "atoms_with_a_hole": [{"atom": "O225", "which": "3.1 Å from the defect's centre", "place": "at interface 1", "bonds_angstrom": {"Si177": 1.616, "Hf46": 2.101, "Zr45": 2.417}, "bond_angles_degrees": [89, 103, 132], "iao_charge": -0.86, "O 1s shift, eV": {"HSE06": 0.18, "r²SCAN": 0.21, "PBEsol": 0.2}, "parts_of_PBEsol's_shift_eV": {"initial_state": -0.45, "final_state": 0.65}, "change_eV": {"HSE06": -0.29, "r²SCAN": -0.28, "PBEsol": -0.26}, "parts_of_PBEsol's_change_eV": {"initial_state": -0.23, "final_state": -0.03}}, {"atom": "Zr45", "which": "bonded to the added H", "place": "1.5 Å into the orthorhombic Hf₀.₅Zr₀.₅O₂ from interface 1", "bonds_angstrom": {"H262": 1.893, "H263": 1.909, "O100": 2.056, "O134": 2.138, "O127": 2.171, "O117": 2.267, "O101": 2.268, "O225": 2.417}, "iao_charge": 1.44, "Zr 3d shift, eV": {"HSE06": -0.56, "r²SCAN": -0.5, "PBEsol": -0.5}, "parts_of_PBEsol's_shift_eV": {"initial_state": -0.33, "final_state": -0.17}, "change_eV": {"HSE06": -0.2, "r²SCAN": -0.17, "PBEsol": -0.19}, "parts_of_PBEsol's_change_eV": {"initial_state": 0.1, "final_state": -0.29}}, {"atom": "Hf49", "which": "bonded to the added H", "place": "0.8 Å into the orthorhombic Hf₀.₅Zr₀.₅O₂ from interface 1", "bonds_angstrom": {"H262": 1.898, "O229": 2.016, "O126": 2.07, "O132": 2.127, "O115": 2.235, "O205": 2.443, "O250": 2.478, "O106": 2.545}, "iao_charge": 1.58, "Hf 4f shift, eV": {"HSE06": 0.32, "r²SCAN": 0.3, "PBEsol": 0.3}, "parts_of_PBEsol's_shift_eV": {"initial_state": 0.27, "final_state": 0.03}, "change_eV": {"HSE06": 0.05, "r²SCAN": 0.05, "PBEsol": 0.04}, "parts_of_PBEsol's_change_eV": {"initial_state": 0.2, "final_state": -0.16}}], "near_atoms_angstrom": {"H262": [0.07, 0.78, 0.15], "H263": [-0.15, -0.88, -0.32], "Zr45": [-1.58, 0.33, -0.66], "Hf49": [1.78, 1.61, 0.1], "O100": [-0.52, 0.58, -2.4], "O115": [2.1, 0.09, -1.51], "O229": [1.06, 1.65, 1.98], "O196": [1.32, -2.35, 0.76], "Hf50": [-0.52, -2.8, -0.26], "O127": [-2.03, -1.75, -1.05], "O244": [-1.35, 0.53, 2.58], "O135": [-0.9, -2.29, 1.68], "O126": [0.59, 2.8, -1.1], "Si159": [0.59, -2.06, 2.23], "O205": [2.9, -0.35, 1.04], "Si176": [0.21, 0.77, 3.0], "O225": [-2.06, 2.19, 0.82], "O105": [1.02, -2.33, -1.87], "O138": [0.85, -0.73, 3.07], "Zr43": [2.71, -1.72, -0.65], "Zr34": [0.76, -0.73, -3.22]}, "PBEsol's initial-state changes of the near atoms' lines, with no hole, eV": {"Zr45 3d": 0.1, "Hf49 4f": 0.2, "O100 1s": 0.16, "O115 1s": 0.05, "O229 1s": -0.03, "O196 1s": -0.07, "Hf50 4f": -0.22, "O127 1s": 0.03, "O244 1s": 0.1, "O135 1s": 0.16, "O126 1s": -0.08, "Si159 2p": -0.01, "O205 1s": -0.2, "Si176 2p": 0.03, "O225 1s": -0.23, "O105 1s": -0.04, "O138 1s": 0.02, "Zr43 3d": -0.09, "Zr34 3d": -0.02}}], "agreement_of_the_functionals_on_the_changes": {"margin": 0.1, "all methods": {"on_each_atom's_sign": {"agree": 8, "disagree": 0, "too_close_to_tell": 1}, "on_each_pair's_order": {"agree": 34, "disagree": 0, "too_close_to_tell": 2}}, "r²SCAN against HSE06": {"on_each_atom's_sign": {"agree": 8, "disagree": 0, "too_close_to_tell": 1}, "on_each_pair's_order": {"agree": 34, "disagree": 0, "too_close_to_tell": 2}, "mean_difference": -0.0344, "mean_absolute_difference_as_percent_of_the_mean_size": 4.3, "mean_absolute_difference_in_changes_between_atoms_as_percent_of_their_mean_size": 4.1}, "PBEsol against HSE06": {"on_each_atom's_sign": {"agree": 8, "disagree": 0, "too_close_to_tell": 1}, "on_each_pair's_order": {"agree": 34, "disagree": 0, "too_close_to_tell": 2}, "mean_difference": -0.107, "mean_absolute_difference_as_percent_of_the_mean_size": 11.4, "mean_absolute_difference_in_changes_between_atoms_as_percent_of_their_mean_size": 10.3}}, "median minutes for one hole on 32 CPUs, with each functional starting from the last one's orbitals": {"PBEsol": 7.3, "r²SCAN": 6.7, "HSE06": 40.4}, "run_times": ["single points of the ground state in VASP, in PBEsol, then r²SCAN, then HSE06, 4 runs (261 to 262 atoms): 3,130 to 6,824 s each on 32 vCPUs (AMD EPYC).", "single points with a core hole in VASP, in PBEsol, then r²SCAN, then HSE06, 24 runs (261 to 262 atoms): 2,379 to 5,322 s each on 32 vCPUs (AMD EPYC, Intel Xeon).", "single points with a core hole in VASP, in PBEsol, then r²SCAN (262 atoms): 1,159 s on 32 vCPUs (Intel Xeon).", "single points with a core hole and no empty bands in VASP, from PBEsol's ground state, in PBEsol, then r²SCAN (262 atoms): 1,047 s on 32 vCPUs (AMD EPYC)."]}